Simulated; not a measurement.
{"formula": "YbAuBi", "space_group": "P6_3mc", "property": "electron–phonon coupling and superconductivity", "method": {"name": "Harmonic phonons and their coupling to the electrons by linear response in r²SCAN, without spin–orbit coupling, and then the isotropic Eliashberg equations, with an assumed μ* of 0.13, the conventional value (arXiv:cond-mat/9604124), which we take at the phonons' root mean square energy", "program": "dft", "known_error": "In our tests on 39 superconductors it gave 0.3 to 5.5 times the measured transition temperature, and typically 1.3 times, on 20 its λ was typically 1.5 times the value inferred from experiment, and a few metals that hardly superconduct, or don't, got transitions of up to 12 K, but no crystal in those tests has f electrons among its bands."}, "notes": ["The mesh of phonons stands for a supercell 19 Å wide. The electrons' smearing of 0.4 eV, with which the phonons were calculated, can hide a weak charge-density wave. For the sums over the Fermi surface, the phonons and their coupling were interpolated onto a much denser mesh.", "A transition temperature of zero means that none was found down to 0.1 K.", "The remaining notes are on the crystal's structure and ground state.", "A real form can lie above another if it is made at high pressure or temperature. DFT can also misrank two forms, as r²SCAN puts rutile above anatase, and hcp Co above bcc.", "r²SCAN binds trivalent Yb too weakly, by about 0.6 eV for each Yb atom beyond its usual error, and divalent YbCl₂ by 0.4, in our tests against measurement."], "caution": "The crystal's structure or ground state is in some doubt; see the notes after the results.", "structure": {"cell": {"a": 4.769, "c": 7.71}, "sites": [["Yb", "2a", 0, 0, 0], ["Au", "2b", "1/3", "2/3", 0.1679], ["Bi", "2b", "1/3", "2/3", 0.7754]], "relaxed_in": "r²SCAN+rVV10", "starting_structure": "a calculated one from the Materials Project"}, "values": {"electron_phonon_coupling_lambda": 0.27, "lambda_by_the_element_that_moves": {"Yb": 0.08, "Au": 0.12, "Bi": 0.07}, "three_lowest_branches_share_of_lambda_percent": 46, "most_strongly_coupled_share_of_the_zone_that_gives_half_of_lambda_percent": 24, "superconducting_temperature_K": 0.0, "superconducting_temperature_at_other_mu_star_K": {"0.10": 0, "0.16": 0}, "superconducting_temperature_anisotropic_K": 0.0, "sommerfeld_coefficient_with_phonon_enhancement_mJ_per_K2_per_mol_of_formula_units": 2.6, "states_of_both_spins_at_fermi_level_per_eV_per_atom": 0.29, "plasma_energy_eV": 1.7, "root_mean_square_fermi_speed_1e6_m_per_s": 0.32, "coupling_weighted_logarithmic_mean_phonon_energy_meV": 5.4, "coupling_weighted_root_mean_square_phonon_energy_meV": 7.3, "lambda_times_mean_square_phonon_energy_meV2": 15, "phonon_energy_below_which_half_of_lambda_lies_meV": 5.0, "highest_phonon_energy_meV": 15}, "ground_state": {"method": "r²SCAN+rVV10", "program": "dft", "energy_above_hull_meV_per_atom": 56, "magnetic_order": "none"}, "notes_on_the_results": {"notes": ["The values aren't for the structure given, but for the one to which it relaxes again in r²SCAN without dispersion forces, where its volume is 2.4% larger.", "With an eighth of the points on the mesh for the Fermi surface, λ comes out 25% lower. That is usually mostly the coarser mesh's own error, and no error bar. The full mesh's density of states is within 3% of the converged one. There were 2 runs, in which the phonons' mesh, the k-points and the Fermi surface's mesh stood for supercells of the following widths. At 14, 29 and 86 Å, the interpolated phonons lacked their usual correction, and λ was 0.26. The run at 19, 38 and 115 Å gave this result. At q = (0.5, 0, 0.5) in the reciprocal axes of the cell that is given, where a distortion would double the primitive cell, the phonons are merely interpolated, so an instability there could be missed. The usual correction of the interpolated phonons, from a finer mesh of k-points, couldn't be had, so they are interpolated plainly, which can put λ a fifth or more off.", "r²SCAN treats the f electrons of Yb as ordinary band electrons, which is wrong where they are nearly localised. Their repulsion, which is left out, makes them heavier, and can break pairs or bind them without phonons, so the real heat capacity and transition may be quite different. Semilocal functionals put Yb's filled 4f levels too high, which makes metals of some of its compounds that are really insulators, and this may be one. Spin–orbit coupling is left out, which may matter with Yb, Au and Bi.", "The remaining notes are on the crystal's structure and ground state.", "The crystal lies 56 meV per atom above another structure of this formula, one from our own calculations in space group F-43m.", "r²SCAN puts ytterbium's filled 4f states too high, which often closes a gap. In that functional the crystal's electrons nearly fill whole bands, so the real one may well be a semiconductor.", "Spin–orbit coupling takes the ground state's density of states at the Fermi level from 0.25 to 0.41 per eV per atom."]}, "run_times": {"this_property": ["r²SCAN single point, 2 runs (6 atoms): 5 s (75 k-points) and 24 s (847 k-points) on 4 vCPUs (Intel Xeon).", "r²SCAN relaxation (6 atoms, 320 k-points, 5 steps): 19 s on 4 vCPUs (Intel Xeon).", "r²SCAN DFPT electron–phonon coupling with its ground state, Boltzmann resistivity and Eliashberg equations, 2 runs (6 atoms): 66 min (144 k-points, 18-point q-mesh, 3,888-point fine k- and q-mesh) and 5.0 h (384 k-points, 48-point q-mesh, 10,368-point fine k- and q-mesh) on 60 vCPUs (Intel Xeon).", "Together these used 368 vCPU-hours."]}}